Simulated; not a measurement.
{"formula": "Ag4GeO5", "space_group": "I4", "property": "spin–orbit splittings at the band edges", "method": {"name": "r²SCAN with spin–orbit coupling", "program": "dft", "known_error": "In our tests on 11 semiconductors with no atom heavier than tellurium, r²SCAN's split-off energies were typically 5% under the measured ones (in Carrier and Wei, arXiv:cond-mat/0403409), while its gaps are usually too narrow, and its spin splittings have had only one test against measurement (Sakano et al., arXiv:1205.3005)."}, "notes": ["The bands, and so the gap, were made self-consistent with spin–orbit coupling, with no atom moved.", "Coordinates of k are in the reciprocal axes of the conventional cell.", "The remaining notes are on the crystal's structure and ground state.", "r²SCAN puts Cu's and Ag's filled d levels too high, so such a compound's gap is typically 0.8 to 1.5 eV too narrow, and can close."], "caution": "Some of these results are doubtful; see the notes after them.", "structure": {"cell": {"a": 6.914, "c": 5.426}, "sites": [["Ag", "8c", 0.0944, 0.3121, 0], ["Ge", "2a", 0, 0, 0.435], ["O", "2a", 0, 0, 0.0993], ["O", "8c", 0.0887, 0.2474, 0.5086]], "relaxed_in": "r²SCAN", "starting_structure": "a calculated one from the Alexandria database"}, "values": {"r²SCAN_gap_without_the_coupling_eV": 0.16, "r²SCAN_gap_with_the_coupling_eV": 0.13, "valence_top_at": "near k = (0.49, 0.5, 0.4)", "conduction_bottom_at": "Γ", "valence_spin_splitting_meV": 41, "conduction_spin_splitting_meV": 0, "conduction_spin_splitting_coefficient_α_eV_Å": 0.14}, "ground_state": {"method": "r²SCAN", "program": "dft", "energy_above_hull_meV_per_atom": 80, "magnetic_order": "none"}, "notes_on_the_results": {"notes": ["r²SCAN's gap with the coupling, 0.13 eV, is well under HSE06's with spin–orbit coupling, 0.51, which can make the spin splittings many times too large.", "Without the coupling, neither edge is a threefold level that lies clear of the other bands, so no split-off energy is given.", "Spins at the valence edge: the band's two branches lie 41 meV apart, with their spins along [0 0 1]. The edge is a valley away from the k-points at which time reversal makes them meet, so it has no linear coefficient. Of such points the band comes nearest to the edge at the zone-boundary point k = (0.5, 0.5, 0), 166 meV lower, near which its branches part by 2αk, with α of 0.18 eV Å roughly along [1 −2 0], 0.12 along [0 0 1], and next to nothing at right angles to both.", "Spins at the conduction edge: the band's two branches lie within 1 meV of each other. Near Γ they part by 2αk, with a linear coefficient α of 0.14 eV Å across [0 0 1] and 0.08 along it. The spins point towards the point or away from it, in a radial pattern, one way where k lies along [0 0 1] and the other way where it lies across that. Their component along any one axis makes up at most 43% of their squared length, with each direction of k weighted by its splitting squared. Rashba's pattern makes up 15% of the spins' squared length, with the same weights."]}, "run_times": {"this_property": ["r²SCAN+SOC single point with band energies (10 atoms, 108 k-points, with a search for the band edges over many further k-points): 18 s on 16 vCPUs (AMD EPYC)."]}}